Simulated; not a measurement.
{"formula": "Tl2Pb3CeSe6", "space_group": "C2/m", "property": "relaxed structure and formation energy", "method": {"name": "r²SCAN+rVV10", "program": "dft", "known_error": "On compounds with a large volume per atom in our tests, it missed measured formation enthalpies by 0.06 eV per atom and volumes by 1.7% on average. Its competing phases and elements may have used any of our builds. Put on one zero, their energies agreed within 0.13 meV per atom in nine of ten, but about one magnetic run in fifty ended in another state."}, "notes": ["A learned potential took the relaxation's first steps, and DFT finished it. No distortion of lower symmetry was looked for, except any that an order of spins or orbitals brings, so the crystal may be unstable against one.", "The values with spin–orbit coupling rest on a further run, with no atom moved. All the others leave it out. In our tests on four compounds of Pb, formation energies lay 0.12 eV per atom below measured enthalpies on average without the coupling, and 0.03 below with it.", "The hull is built from a list of measured and predicted phases of these elements, in the same method. Most of those were relaxed by a learned potential and then loosely by DFT, which in a few left the potential's cell as it was.", "Without spin–orbit coupling, which lowers free atoms of Tl, Pb, Bi and Po, the cohesive energy is too high.", "A label such as Pb1 counts that element's sites, in the structure's order.", "The formation energy is relative to hcp Tl, fcc Pb, fcc Ce and trigonal Se.", "Our list of phases has no other structure of this formula, so none was compared.", "r²SCAN leaves the 4f electron of trivalent Ce at the Fermi level, which can make an insulator a metal. A partly filled 4f shell has several states in r²SCAN, and a calculation can end in one that is up to 0.1 eV per atom above the lowest.", "Without spin–orbit coupling, the gap in r²SCAN+rVV10 of a compound of Pb, Bi or Po can be far wider than the real one, as it is in PbTe and Bi₂Te₃."], "caution": "Some of these results are doubtful; see the notes after them.", "values": {"formation_energy_eV_per_atom": -0.907, "energy_above_hull_meV_per_atom": 24, "cohesive_energy_eV_per_atom": 3.79, "band_gap_eV": 0.47, "gap_is_direct": true, "least_direct_gap_eV": 0.47, "density_g_per_cm3": 7.68, "volume_Å3_per_atom": 29.63, "magnetic_order": "none", "formation_energy_with_spin_orbit_eV_per_atom": -0.835, "band_gap_with_spin_orbit_eV": 0.39, "least_direct_gap_with_spin_orbit_eV": 0.41, "dimensions_of_bonding": 3, "is_polar": false, "nearest_neighbours_Å": {"Ce–Se": 2.86, "Pb–Se": 2.95, "Tl–Se": 3.17}, "neighbours": {"Tl": "6 Se (2 at 3.17, 2 at 3.18 and 2 at 3.23 Å) [TlSe₆ octahedron, angles 81 to 95°]", "Pb1": "6 Se (4 at 3.03 and 2 at 3.26 Å) [PbSe₆ octahedron, angles 82 to 98°]", "Pb2": "6 Se (2 at 2.95, 2 at 3.03 and 2 at 3.37 Å)", "Ce": "6 Se (4 at 2.86 and 2 at 2.94 Å) [CeSe₆ octahedron]", "Se1": "1 Ce at 2.94 Å, 3 Pb (2 at 2.95 and 1 at 3.26 Å) and 2 Tl at 3.23 Å", "Se2": "1 Ce at 2.86 Å, 3 Pb (2 at 3.03 and 1 at 3.37 Å) and 2 Tl at 3.17 and 3.18 Å"}, "lowest_mixture_of_other_formulas": [{"formula": "Tl3PbCe2Se6", "space_group": "C2/m", "share_of_atoms": 0.5, "formation_energy_eV_per_atom": -1.242, "structure_is_from": "Alexandria"}, {"formula": "PbSe", "space_group": "Fm-3m", "share_of_atoms": 0.417, "formation_energy_eV_per_atom": -0.669, "structure_is_from": "the Materials Project"}, {"formula": "TlSe", "space_group": "I4/mcm", "share_of_atoms": 0.083, "formation_energy_eV_per_atom": -0.371, "structure_is_from": "the Materials Project"}], "energy_above_that_mixture_meV_per_atom": 24}, "structure": {"cell": {"a": 7.701, "b": 13.238, "c": 7.417, "beta": 109.9}, "sites": [["Tl", "4g", 0, 0.1683, 0], ["Pb", "2c", 0, 0, 0.5], ["Pb", "4h", 0, 0.3368, 0.5], ["Ce", "2b", 0, 0.5, 0], ["Se", "4i", 0.2803, 0, 0.2557], ["Se", "8j", 0.2317, 0.3499, 0.2431]], "relaxed_in": "r²SCAN+rVV10", "before_relaxation": {"source": "a calculated one from the Alexandria database", "space_group": "C2/m", "cell": {"a": 7.789, "b": 13.481, "c": 7.524, "beta": 109.94}, "sites": [["Tl", "4g", 0, 0.1706, 0], ["Pb", "2c", 0, 0, 0.5], ["Pb", "4h", 0, 0.3401, 0.5], ["Ce", "2b", 0, 0.5, 0], ["Se", "4i", 0.2806, 0, 0.2534], ["Se", "8j", 0.2305, 0.3518, 0.2434]]}}, "notes_on_the_results": {"notes": ["With a gap as narrow as this crystal's, r²SCAN+rVV10 can put the wrong valley lowest, as it does in Ge.", "Through its 6 Se, Tl shares edges with 3 Tl, 6 Pb and 3 Ce, and corners with 6 Pb. Through its 6 Se, each Pb shares edges with 4 Tl, 6 Pb and 2 Ce, and corners with 4 Tl and 2 Ce. Through its 6 Se, Ce shares edges with 6 Tl and 6 Pb, and corners with 6 Pb.", "No moments survive from a start with parallel spins.", "The band gap is direct, at a point near k = (0, 0.8, 0). The conduction bands are as low at the zone-boundary point k = (0.5, 0.5, −0.5), to within 0.01 eV. Here k is in the reciprocal axes of the conventional cell.", "Spin–orbit coupling changes the gap by at most a third, and on average narrows the direct gaps by under a third of the least one, so the bands are taken not to be inverted by it.", "Its Ce comes out tetravalent, with no moment, which is doubtful in a compound without N, O, F or Cl: in our tests Ce was trivalent in all 30 such compounds that had a gap and a measured structure, though most of their formulas ask for that. So the real crystal, if it exists, may have moments on Ce, and then a narrower gap or none, whatever the method's usual error."]}, "run_times": {"relaxation_and_ground_state": ["The learned potential PET-MAD, first guess at the structure, which DFT may not use (12 atoms): 12 s on 4 vCPUs (Intel Xeon).", "r²SCAN+rVV10 single point, 2 runs (12 atoms): 11 s (3×3×3 k-mesh, spin-polarised) and 11 s (36 k-points) on 4 vCPUs (Intel Xeon).", "r²SCAN+rVV10 single point (12 atoms, 160 k-points): 9 s on 16 vCPUs (Intel Xeon).", "r²SCAN+rVV10 relaxation, 2 runs (12 atoms): 10 s (5×5×5 k-mesh, 2 steps) and 15 s (60 k-points, 8 steps) on 16 vCPUs (Intel Xeon).", "r²SCAN+rVV10 single point with band energies, 3 runs (12 atoms, 80 k-points): from 8 s (bands at 30 k-points) to 20 s (bands at 129 k-points) on 16 vCPUs (Intel Xeon), summing to 46 s.", "r²SCAN+rVV10+SOC single point with band energies, 2 runs (12 atoms, 36 k-points): 16 s (bands at 13 k-points) and 29 s (with a search for the band edges over many further k-points) on 16 vCPUs (Intel Xeon).", "Together these used 36 vCPU-minutes."]}}